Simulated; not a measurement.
{"formula": "K2NbBr6", "space_group": "I4/mmm", "property": "relaxed structure and formation energy", "method": {"name": "r²SCAN+rVV10", "program": "dft"}, "notes": ["A learned potential took the relaxation's first steps, and DFT finished it. No distortion of lower symmetry was looked for, except any that an order of spins or orbitals brings, so the crystal may be unstable against one.", "The hull is built from a list of measured and predicted phases of these elements, in the same method. Most of those were relaxed by a learned potential and then loosely by DFT, which in a few left the potential's cell as it was.", "In our tests the cohesive energies of 22 transition metals missed by 0.4 eV per atom on average, and a compound carries its elements' errors in proportion.", "A label such as Br1 counts that element's sites, in the structure's order.", "The formation energy is relative to bcc K, bcc Nb and solid Br₂.", "Without a U, the gap in r²SCAN+rVV10 of a compound with moments on an open d shell can be several times too narrow.", "r²SCAN+rVV10 can choose the wrong magnetic order, or give one to a crystal that really has none."], "caution": "Some of these results are doubtful; see the notes after them.", "values": {"formation_energy_eV_per_atom": -1.482, "energy_above_hull_meV_per_atom": 12, "cohesive_energy_eV_per_atom": 3.43, "band_gap_eV": 0.17, "gap_is_direct": true, "least_direct_gap_eV": 0.17, "density_g_per_cm3": 3.84, "volume_Å3_per_atom": 31.23, "magnetic_order": "ferromagnetic", "kind_of_order_is_decided_in_this_method": false, "net_moment_μB_per_formula_unit": 1.0, "dimensions_of_bonding": 3, "is_polar": false, "nearest_neighbours_Å": {"Nb–Br": 2.52, "K–Br": 3.62}, "neighbours": {"K": "12 Br (8 at 3.62 and 4 at 3.81 Å) [KBr₁₂ cuboctahedron]", "Nb": "6 Br (2 at 2.52 and 4 at 2.60 Å) [NbBr₆ octahedron]", "Br1": "1 Nb at 2.52 Å and 4 K at 3.81 Å", "Br2": "1 Nb at 2.60 Å and 4 K at 3.62 Å"}, "lowest_mixture_of_other_formulas": [{"formula": "NbBr4", "space_group": "C2/m", "share_of_atoms": 0.556, "formation_energy_eV_per_atom": -1.057, "structure_is_from": "the Materials Project"}, {"formula": "KBr", "space_group": "Fm-3m", "share_of_atoms": 0.444, "formation_energy_eV_per_atom": -1.979, "structure_is_from": "the Materials Project"}], "energy_above_that_mixture_meV_per_atom": -15}, "structure": {"cell": {"a": 7.614, "c": 9.696}, "sites": [["K", "4d", 0, 0.5, 0.25], ["Nb", "2a", 0, 0, 0], ["Br", "4e", 0, 0, 0.2598], ["Br", "8h", 0.2416, 0.2416, 0]], "relaxed_in": "r²SCAN+rVV10", "before_relaxation": {"source": "a calculated one from the Alexandria database", "space_group": "Fm-3m", "cell": {"a": 10.671}, "sites": [["K", "8c", 0.25, 0.25, 0.25], ["Nb", "4a", 0, 0, 0], ["Br", "24e", 0.2431, 0, 0]]}}, "notes_on_the_results": {"notes": ["The crystal's relaxation began in space group Fm-3m with 9 atoms in the primitive cell, and didn't keep that symmetry.", "The crystal lies 12 meV per atom above another structure of this formula, one built by analogy with a form of K₂NbCl₆, in space group P4/mnc. That structure has a formation energy of −1.494 eV per atom and 30.9 Å³ per atom, and is listed with 18 atoms in its primitive cell. On its own mesh of k-points, that structure's gap is 0.4 eV in r²SCAN+rVV10 (a full calculation may find another magnetic order, and a gap that differs by about 1 eV).", "The magnetic order is undecided, since the lowest states are too close to rank with confidence.", "The gap depends on the order: in r²SCAN+rVV10 and on the same k-points, another state, with opposed spins and no net moment, has a gap that is 0.16 eV wider.", "The band gap is direct, at the zone-boundary point k = (0.5, 0.5, 0). Both edges of the gap belong to the majority spin. Here k is in the reciprocal axes of the conventional cell."], "on_the_method": {"known_error": "On compounds with a large volume per atom in our tests, it missed measured formation enthalpies by 0.06 eV per atom and volumes by 1.7% on average. Its competing phases and elements may have used any of our builds. Put on one zero, their energies agreed within 0.13 meV per atom in nine of ten, but about one magnetic run in fifty ended in another state."}}, "run_times": {"relaxation_and_ground_state": ["The learned potential PET-MAD, first guess at the structure, which DFT may not use (9 atoms): 8 s on 4 vCPUs (Intel Xeon).", "r²SCAN+rVV10 single point (9 atoms, 3×3×3 k-mesh, spin-polarised): 48 s on 4 vCPUs (Intel Xeon).", "r²SCAN+rVV10 relaxation, 5 runs (spin-polarised): from 7 s (18 atoms, 36 k-points, 2 steps) to 24 s (18 atoms, 72 k-points, 6 steps) on 16 vCPUs, summing to 69 s.", "r²SCAN+rVV10 single point, 11 runs: from 8 s (9 atoms, 4×4×4 k-mesh, light settings) to 31 s (18 atoms, 32 k-points, spin-polarised, light settings) on 4 vCPUs (Intel Xeon), summing to 3.4 min.", "r²SCAN+rVV10 single point, 2 runs (18 atoms, 64 k-points, spin-polarised): 15 s each on 16 vCPUs (Intel Xeon).", "r²SCAN+rVV10 single point with band energies, 2 runs (9 atoms, 5×5×5 k-mesh, spin-polarised): 5 s (bands at 17 k-points) and 15 s (bands at 62 k-points) on 16 vCPUs (Intel Xeon).", "Together these used 49 vCPU-minutes."]}}